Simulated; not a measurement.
{"formula": "Ba3Sr2In3", "space_group": "Immm", "property": "magnetic moments under pressure", "method": {"name": "r²SCAN, from cells of slightly less and more volume with the shape and atoms relaxed, at 0 K", "program": "dft", "known_error": "In our tests of r²SCAN on three strongly magnetic metals, the net moment's fall with pressure was within 12% of the measured one in two of them, but three times too small in YFe₂, and in 29 crystals whose d ln m/d ln V was 1 or more, another meta-GGA found no magnetic order in half, and typically differed by a factor of two in the rest."}, "caution": "The crystal's structure or ground state is in some doubt; see the notes after the results.", "structure": {"cell": {"a": 4.274, "b": 6.208, "c": 25.885}, "sites": [["Ba", "2a", 0, 0, 0], ["Ba", "4j", 0.5, 0, 0.386], ["Sr", "4i", 0, 0, 0.2206], ["In", "2c", 0.5, 0.5, 0], ["In", "4j", 0.5, 0, 0.1162]], "relaxed_in": "r²SCAN", "starting_structure": "a calculated one from the Alexandria database"}, "values": {"log_moment_slope_with_log_volume": 0.48, "hydrostatic_bulk_modulus_GPa": 18.6}, "ground_state": {"method": "r²SCAN", "program": "dft", "energy_above_hull_meV_per_atom": 78, "magnetic_order": "antiferromagnetic"}, "notes_on_the_results": {"notes": ["With 2% less and more volume (steps of 0.02 in ln V), and the shape and atoms relaxed, in the same magnetic order, the pressure changes by +0.39 and −0.36 GPa, which is a bulk modulus of 18.6 GPa. Each 1% of volume changes a by 0.25%, b by 0.31% and c by 0.44%.", "The integral of the spin density's size, which is 0.21 μB per atom, changes by −1.05% when squeezed and by +0.88% when stretched, so d ln m/d ln V is 0.48.", "The remaining notes are on the crystal's structure and ground state.", "Only some starts reach its moments, and DFT often gives such a metal moments that the real one lacks, so this one's may not be real."]}, "run_times": {"this_property": ["r²SCAN relaxation in a fixed cell, 6 runs (16 atoms, 140 k-points, spin-polarised): from 41 s (2 steps) to 91 s (3 steps) on 16 vCPUs (AMD EPYC), summing to 6.2 min."]}}